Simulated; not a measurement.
{"formula": "RbPSe6", "space_group": "Pca2_1", "property": "surface energy and band edges", "of": {"face": "(0 1 2)", "terminations": ["Se, with Se at 0.78 Å and Se at 0.92 Å beneath it as cut", "P, with RbSe at 0.12 Å beneath it as cut"]}, "method": {"name": "r²SCAN+rVV10 on a slab", "program": "dft"}, "notes": ["The cut breaks 9.5 Rb–Se (3.42 to 3.98 Å) and 1.0 P–Se (2.16 Å) bonds per nm², for the two new faces together.", "The slab's two sides differ, so its energy and stress are their means, and any pair of numbers is in the order of the terminations.", "The slab is bare and stoichiometric. A learned potential (PET-OMat) chose its cut.", "The remaining notes are on the crystal's structure and ground state.", "The gap in r²SCAN+rVV10 is typically 20 to 30% too narrow, by our tests."], "caution": "Some of these results are doubtful; see the notes after them.", "values": {"mean_surface_energy_J_per_m2": null, "ionisation_energy_eV": null, "electron_affinity_eV": null}, "structure": {"cell": {"a": 11.792, "b": 6.852, "c": 11.414}, "sites": [["Rb", "4a", 0.1317, 0.185, 0], ["P", "4a", 0.1659, 0.7714, 0.3091], ["Se", "4a", 0.0833, 0.6735, 0.1348], ["Se", "4a", 0.1051, 0.2559, 0.6889], ["Se", "4a", 0.1246, 0.0749, 0.3384], ["Se", "4a", 0.1297, 0.9327, 0.6098], ["Se", "4a", 0.1354, 0.5629, 0.4477], ["Se", "4a", 0.1456, 0.7352, 0.7798]], "relaxed_in": "r²SCAN+rVV10", "starting_structure": "a measured one from the Crystallography Open Database", "slab": {"atoms": 160, "thickness_A": 21.9, "surface_cell": {"a": 11.79, "b": 17.83, "gamma": 90.0}}}, "ground_state": {"method": "r²SCAN+rVV10", "program": "dft", "energy_above_hull_meV_per_atom": 0, "magnetic_order": "none"}, "notes_on_the_results": {"notes": ["As cut, the slab has an electric field inside, from a polar cut or from charge that passes between its sides, and it wasn't relaxed. Another termination of this face needn't have one. Such a field tilts a slab's levels, and makes its energy depend on its thickness. So its figures are unreliable, and none is given as a value."], "on_the_method": {"known_error": "None applies, since it gives no value."}}, "run_times": {"this_property": ["The learned potential PET-OMat, first guess at the structure, which DFT may not use (32 atoms): 11 s on 4 vCPUs (AMD EPYC).", "The learned potential PET-OMat, screening and relaxations of candidate slabs, 6 runs: from 84 s (at most 128 atoms, 1 face) to 11 min (at most 128 atoms, 13 faces) on 16 vCPUs, summing to 24 min.", "r²SCAN+rVV10 relaxation in a fixed cell, 4 runs (4 k-points, cell with vacuum): from 84 s (64 atoms, 11 steps) to 3.7 min (96 atoms, 7 steps) on 16 vCPUs, summing to 9.6 min.", "r²SCAN+rVV10 single point, 22 runs: from 12 s (32 atoms, 18 k-points) to 16 min (160 atoms, 20 k-points, cell with vacuum) on 16 vCPUs, summing to 62 min.", "r²SCAN+rVV10 single point (32 atoms, 16 k-points): 90 s on 4 vCPUs (Intel Xeon).", "r²SCAN+rVV10 single point with band energies, 2 runs (96 atoms, bands at 12 k-points, cell with vacuum): 3.0 min (9 k-points) and 3.8 min (4 k-points) on 16 vCPUs (AMD EPYC).", "r²SCAN+rVV10 single point with band energies, 2 runs (32 atoms, 12 k-points, bands at 1 k-point): 53 to 62 s each on 4 vCPUs (Intel Xeon).", "HSE06 single point with band energies (32 atoms, 8 k-points, bands at 4 k-points): 2.5 min on 32 vCPUs (Intel Xeon).", "HSE06 single point, 2 runs (64 atoms, 4 k-points, cell with vacuum): 8.0 to 13 min each on 16 vCPUs (Intel Xeon).", "Together these used 35 vCPU-hours.", "These runs were for 7 cuts of its faces together."]}}